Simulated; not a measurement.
{"formula": "Mg3ZnO4", "space_group": "Cm", "property": "electronic permittivity and Born charges", "method": {"name": "HSE06 perturbation theory, with the ions held, on the structure from r²SCAN", "program": "dft", "known_error": "In our tests of HSE06 on 19 crystals without moments, the electronic permittivity was typically 2% from the measured one, and at worst 35% too low."}, "notes": ["The indices and the reflectance, at normal incidence, hold well below the gap and above the vibrations, and the polarisability is by Clausius and Mossotti's relation. A single permittivity is a mean over directions, and the single index and the reflectance follow from the mean electronic permittivity. The principal indices are listed lowest first, and the birefringence is their spread.", "Tensors have x along a and y in the plane of a and b, and a Born tensor is that of the atom at its site's listed position, with a row for each direction of the field. An element's sites are numbered in the structure's order.", "The structure's stability wasn't tested in HSE06.", "The remaining notes are on the crystal's structure and ground state.", "The gap in r²SCAN is typically 20 to 30% too narrow, by our tests."], "caution": "The crystal's structure or ground state is in some doubt; see the notes after the results.", "structure": {"cell": {"a": 11.656, "b": 3.274, "c": 5.655, "beta": 119}, "sites": [["Mg", "2a", 0, 0, 0], ["Mg", "2a", 0.2488, 0, 0.915], ["Mg", "2a", 0.498, 0, 0.5028], ["Zn", "2a", 0.7461, 0, 0.4172], ["O", "2a", 0.0554, 0, 0.723], ["O", "2a", 0.3032, 0, 0.3046], ["O", "2a", 0.5503, 0, 0.2197], ["O", "2a", 0.8053, 0, 0.8086]], "relaxed_in": "r²SCAN", "starting_structure": "an ordered model of a disordered alloy, made by putting other elements into a structure from the Materials Project or the Crystallography Open Database and relaxing it with the learned potential PET-OMat"}, "values": {"electronic_permittivity": 2.95, "refractive_index": 1.72, "principal_refractive_indices": [1.708, 1.716, 1.728], "birefringence": 0.02, "reflectance_below_the_gap": 0.07, "electronic_polarisability_Å3_per_formula_unit": 8.88, "electronic_permittivity_tensor": [[2.97, 0, 0.03], [0, 2.95, 0], [0.03, 0, 2.94]], "born_charges_e": [{"site": "Mg1", "mean": 1.86, "tensor": [[1.84, 0, 0.11], [0, 1.81, 0], [0.11, 0, 1.91]]}, {"site": "Mg2", "mean": 1.88, "tensor": [[1.93, 0, -0.05], [0, 1.8, 0], [-0.04, 0, 1.91]]}, {"site": "Mg3", "mean": 1.87, "tensor": [[2.02, 0, 0.02], [0, 1.81, 0], [0.02, 0, 1.78]]}, {"site": "Zn", "mean": 1.97, "tensor": [[1.89, 0, 0.05], [0, 2.07, 0], [0.04, 0, 1.94]]}, {"site": "O1", "mean": -1.83, "tensor": [[-1.87, 0, -0.04], [0, -1.81, 0], [-0.01, 0, -1.8]]}, {"site": "O2", "mean": -1.96, "tensor": [[-1.92, 0, 0.08], [0, -2.2, 0], [0.06, 0, -1.77]]}, {"site": "O3", "mean": -1.89, "tensor": [[-2.05, 0, -0.16], [0, -1.74, 0], [-0.2, 0, -1.87]]}, {"site": "O4", "mean": -1.9, "tensor": [[-1.84, 0, -0.01], [0, -1.75, 0], [0.01, 0, -2.1]]}]}, "ground_state": {"method": "r²SCAN", "program": "dft", "energy_above_hull_meV_per_atom": 82, "magnetic_order": "none"}, "notes_on_the_results": {"notes": ["The remaining notes are on the crystal's structure and ground state.", "Another structure of this formula, one from the Materials Project in space group Pm-3m, lies 60 meV per atom below the crystal."]}, "run_times": {"this_property": ["HSE06 single point (8 atoms, 24 k-points): 6 s on 16 vCPUs (AMD EPYC).", "HSE06 DFPT permittivity and Born charges with their ground state (8 atoms, 24 k-points): 2.5 min on 16 vCPUs (AMD EPYC).", "HSE06 DFPT permittivity and Born charges with their ground state (8 atoms, 108 k-points, 160-point k-mesh for the field's response in a reduced basis, 48-point k-mesh for the exact exchange in that response): 9.6 min on 32 vCPUs (Intel Xeon).", "Together these used 5.8 vCPU-hours."]}}